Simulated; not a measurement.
{"formula": "Ta3PoI7", "space_group": "P3m1", "property": "band gap", "method": {"name": "HSE06, without phonons or spin–orbit coupling, but for the values that name the coupling", "program": "dft", "known_error": "We have no test on such crystals, and in our tests on other compounds of early transition metals HSE06 was usually wider than the measured gap, mostly an edge of absorption, by 0.4 to 1.0 eV."}, "notes": ["The change that spin–orbit coupling makes to the gap is from HSE06 made self-consistent with it.", "The remaining notes are on the crystal's structure and ground state.", "Nearly all the compounds of Po from which the hull is built are copies of like elements' compounds, so a missing competing phase is likelier than usual."], "structure": {"cell": {"a": 7.633, "c": 7.113}, "sites": [["Ta", "3d", 0.1303, 0.8697, 0], ["Po", "1a", 0, 0, 0.3099], ["I", "1b", "1/3", "2/3", 0.7927], ["I", "3d", 0.5012, 0.4988, 0.2142], ["I", "3d", 0.8306, 0.1694, 0.7406]], "relaxed_in": "r²SCAN+rVV10", "starting_structure": "a calculated one, made by putting other elements into a structure from the Materials Project or the Crystallography Open Database, with its cell estimated from like compounds, by learned potentials and a fit to DFT's volumes"}, "values": {"band_gap_eV": 1.07, "gap_type": "direct", "valence_top_at": "Γ", "conduction_bottom_at": "Γ", "least_direct_gap_eV": 1.07, "band_gap_with_spin_orbit_eV": 0.9, "gap_type_with_spin_orbit": "indirect, but nearly direct", "least_direct_gap_with_spin_orbit_eV": 0.91}, "ground_state": {"method": "r²SCAN+rVV10", "program": "dft", "energy_above_hull_meV_per_atom": 3, "band_gap_eV": 0.58, "band_gap_with_spin_orbit_eV": 0.47, "magnetic_order": "none"}, "notes_on_the_results": {"notes": ["The coupling changes the ground state's gap by at most a third, and on average narrows its direct gaps by under a third of the least one, so the bands are taken not to be inverted by it."]}, "run_times": {"this_property": ["HSE06 single point, 4 runs (11 atoms): from 29 s (18 k-points) to 60 s (48 k-points) on 16 vCPUs (Intel Xeon), summing to 3.0 min.", "HSE06 single point with band energies, 2 runs (11 atoms): 83 s (3×3×3 k-mesh, bands at 4 k-points) and 91 s (18 k-points, bands at 2 k-points) on 16 vCPUs (Intel Xeon).", "HSE06+SOC single point with band energies (11 atoms, 3×3×3 k-mesh, bands at 2 k-points): 13 min on 16 vCPUs (Intel Xeon).", "Together these used 5.0 vCPU-hours."]}}